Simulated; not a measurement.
{"formula": "Lu6Cu23", "space_group": "Fm-3m", "property": "orbital make-up of the electronic states", "method": {"name": "r²SCAN, with Löwdin's projections of the states", "program": "our DFT code", "known_error": "In our tests on 61 crystals, our DFT code and VASP agreed within 0.05 eV on a centre and 1 point on a share nine times in ten, but another choice of orbitals often changes a share by 10 to 60% of itself, and typically moves a centre by 0.1 eV, or by 0.3 for an early metal's d and 0.7 for a metal's p."}, "notes": ["Our DFT code projects the states on free atoms' orbitals, made orthogonal by Löwdin's method, and our own script averages over energy, so counts and shares are approximate.", "A shell's centre is the mean energy of the middle 80% of its filled states, over all its element's atoms, and its marks are the means around their 10% and 90% points. Its count includes its share of the bonds, so a formally empty shell has one too.", "Energies are from the Fermi level, and states are counted down to −12 eV, or −17 for Lu 5d. A shell may have gaps between its marks, so its centre is a mean and needn't be a level. Weight in a distant band can pull a mark far out, and the centre too.", "Densities of states are of both spins, and are converged to about 5%, except beside narrow peaks and in dips. Those at the Fermi level are averaged over about 0.1 eV, so beside a steep edge they take in its tail.", "The d shell of Lu is wide enough to take in part of the neighbours' states, so its weight in the filled states and at the Fermi level can be too high.", "r²SCAN puts Lu's filled 4f levels too high, so their centre is too shallow.", "These states are calculated without spin–orbit coupling, which would split Lu 4f."], "caution": "Some of these results are doubtful; see the notes after them.", "structure": {"cell": {"a": 11.894}, "sites": [["Lu", "24e", 0.2875, 0, 0], ["Cu", "4a", 0, 0, 0], ["Cu", "24d", 0, 0.25, 0.25], ["Cu", "32f", 0.1219, 0.1219, 0.1219], ["Cu", "32f", 0.327, 0.327, 0.327]], "relaxed_in": "r²SCAN", "starting_structure": "a calculated one from the Materials Project"}, "values": {"filled_shells": {"Lu 5d": {"electrons_per_atom": 2.4, "centre_eV": -2.58, "lower_mark_eV": -5.6, "upper_mark_eV": -0.3}, "Lu 4f": {"electrons_per_atom": 14.0, "centre_eV": -4.96, "lower_mark_eV": -5.0, "upper_mark_eV": -4.9}, "Cu 3d": {"electrons_per_atom": 9.7, "centre_eV": -3.26, "lower_mark_eV": -4.6, "upper_mark_eV": -2.1}}, "states_at_the_fermi_level_per_eV_per_atom": 0.53, "mean_states_per_eV_per_atom_in_ranges_from_the_fermi_level": {"−1.5 to 0 eV": 0.42, "−0.3 to 0 eV": 0.45, "0 to 0.3 eV": 0.56, "0 to 1.5 eV": 0.45}, "shares_at_the_fermi_level_percent": {"Lu 5d": 42, "Cu 3d": 17, "the rest": 41}, "states_at_the_fermi_level_per_eV_per_atom_of_its_element": {"Lu 5d": 1.07, "Lu 4f": 0.002, "Cu 3d": 0.11}}, "ground_state": {"method": "r²SCAN", "program": "our DFT code", "energy_above_hull_meV_per_atom": 24, "magnetic_order": "none"}, "notes_on_the_results": {"notes": ["Within 1.5 eV of the Fermi level the density of states, per eV and atom and averaged over about 0.1 eV, is highest (0.57) at +0.10 eV. Within 1.5 eV of the Fermi level it is lowest (0.29) at the upper end of that range.", "The rest of the states lies in shells that aren't named, such as most elements' outer s, or in no orbital, as between the atoms. At the Fermi level it is so large that the named shells are a poor description. Most metals' empty p shells aren't projected on, so their neighbours' counts and shares take in part of that weight."]}, "run_times": {"this_property": ["Our DFT code, r²SCAN single point with density of states (29 atoms, 5×5×5 k-mesh, 10×10×10 k-mesh for the density of states): 95 s on 16 vCPUs (Intel Xeon)."]}}